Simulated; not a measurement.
{"formula": "HgAl2O4", "space_group": "I-4", "property": "refractive index and optical absorption", "method": {"name": "r²SCAN by independent particles, moved to HSE06's gap, without excitons, local fields, phonons or spin–orbit coupling", "program": "dft", "known_error": "In our tests on 54 crystals with direct gaps over 1.2 eV, it missed the refractive index measured below the gap by 3% on average, while Abbe numbers were about a quarter too high, and absorption near the edge was often only half the measured."}, "notes": ["If p, d or f levels of Hg form a band edge, spin–orbit coupling mixes them, which can shrink the spread between polarisations.", "The onsets share the error of HSE06's gap. In our tests on 150 semiconductors to which it gave 1 to 4 eV, HSE06 missed the measured gap by 0.3 eV on average, and was up to about 1 eV too narrow in ionic ones.", "The remaining notes are on the crystal's structure and ground state.", "The gap in r²SCAN is typically 20 to 30% too narrow, by our tests."], "caution": "Some of these results are doubtful; see the notes after them.", "structure": {"cell": {"a": 4.871, "c": 8.087}, "sites": [["Hg", "2a", 0, 0, 0], ["Al", "2b", 0, 0, 0.5], ["Al", "2c", 0, 0.5, 0.25], ["O", "8g", 0.1566, 0.2543, 0.3771]], "relaxed_in": "r²SCAN", "starting_structure": "a calculated one from the Open Quantum Materials Database"}, "values": {"refractive_index_at_long_wavelengths": 1.8, "electronic_permittivity": 3.23, "refractive_index_at_589_nm": 1.84, "refractive_index_at_589_nm_by_polarisation": {"across c": 1.86, "along c": 1.81}, "birefringence_at_long_wavelengths": 0.05, "birefringence_at_589_nm": 0.053, "abbe_number": 23, "onset_of_direct_absorption_at_1_per_μm_eV": 3.7, "onset_above_band_gap_eV": 0.69, "onset_of_direct_absorption_at_10_per_μm_eV": 4.34, "direct_absorption_at_589_nm_per_μm": 0, "efficiency_of_an_ideal_solar_cell_0.5_μm_thick_by_direct_absorption_percent": 0.4}, "ground_state": {"method": "r²SCAN", "program": "dft", "energy_above_hull_meV_per_atom": 101, "magnetic_order": "none"}, "notes_on_the_results": {"notes": ["Every transition is moved up by 1.14 eV, which makes the least direct gap 3.68 eV, as in HSE06. The band gap in HSE06 is 3.02 eV, and without phonons nothing is absorbed between the two.", "The transition across r²SCAN's least direct gap, at Γ, is allowed: its Kane energy 2|p|²/m is 1.94 eV, as a mean over polarisations (0.94 across c and 3.9 along c). That is summed over the 3 transitions within about 0.03 eV of the lowest.", "Some polarisation reaches 1 per μm at 3.68 eV, and at 3.77 eV all of them do, a spread of 0.09 eV. By axis, it is first reached at 3.77 eV across c and 3.68 eV along c.", "Up to 11 eV, the mean ε₂, smoothed by 0.1 eV, has peaks of 2.6 at 5.3 eV, 3.2 at 5.9 eV and 3.8 at 10.3 eV.", "Sunlight (AM1.5G) offers 1.8 mA/cm² above the band gap of 3.02 eV, of which a film 500 nm thick on a mirror, with no reflection at its front, absorbs 0.2 by direct transitions. With only the radiative loss of a perfect absorber with that gap, a film's efficiency would be 0.4%. With so indirect a gap a real film also absorbs with a phonon's help, as silicon does, and could be far more efficient.", "Spin–orbit coupling, which is left out, narrows the least direct gap by 0.05 eV, and may move the onsets by as much."]}, "run_times": {"this_property": ["HSE06 single point with band energies (7 atoms, 5×5×5 k-mesh, bands at 4 k-points): 14 s on 16 vCPUs (Intel Xeon).", "r²SCAN single point with independent-particle optics (7 atoms, 6×6×6 k-mesh, 47 bands, k·p interpolation between the k-points): 31 s on 4 vCPUs (Intel Xeon).", "r²SCAN single point with independent-particle optics (7 atoms, 6×6×6 k-mesh, 1 k-point for the optics, 12 empty bands): 11 s on 4 vCPUs (Intel Xeon).", "Together these used 6.5 vCPU-minutes."]}}